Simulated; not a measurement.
{"material": "amorphous SiO₂/largely crystalline HfO₂ with an oxide layer of 75% Y and 25% Lu", "family": "dipole layers between amorphous silica and largely crystalline hafnia", "design": {"dopant": "Y", "codopant": "Lu", "share": 25}, "added_cations_1e14_per_cm2": {"Lu": 1.81, "Y": 5.44}, "method": "Learned potentials made this structure. NEP89 quenched the two films, and PET-MAD relaxed them, and then, with every mass set to 25 u, melted the middle of the stack at 5000 K, held it at 3200 K for 4.5 ps, cooled it to 1400 K in 9 ps and then to 100 K, and relaxed it. r²SCAN at 500 eV (PAW, Γ point, dipole correction) then relaxed it for up to 12 steps, towards 0.12 eV/Å. Atoms tagged 0 stayed where the potentials put them, and those tagged 2 moved as one body. The undoped stacks' and crystalline oxides' values were calculated beforehand in the DFT code, with the same PAW files. A threshold shift is the vacuum step of a blank, which is the same stack with a layer of HfO₂, less this stack's.", "check_against_measurements": "This method missed its check: for six elements, differences between mean shifts were 0.32 V off, where 0.25 was allowed and predicting no change gives 0.44. That supports a large change's direction, and not its size. The other quantities are unchecked. No measured shift was compared for Lu. Measured with Y alone, in other stacks: −0.14 V for 0.1 nm of its oxide, and −0.22 V for 0.7 nm (Zheng et al., IEEE Transactions on Electron Devices, 2022).", "limits": "There is no silicon channel, gate metal or fixed charge, and the layer was put at the interface by hand. The potentials have no explicit long-range electrostatics. PET-MAD's energies favour large dipoles more than r²SCAN's do, so it probably exaggerates differences between layers. The slab's free faces can set its gap. The melt's height is fixed by an assumed volume for each oxide, which the added thickness mostly repeats.", "note": "This is one small glass. Its step scatters from glass to glass by 0.6 to 1.2 V, depending on the layer, so only the mean of many is a prediction. A state's shares are as the DFT code divides it among the atoms, and another division would give other shares.", "zero_of_the_shifts": "The blank only adds HfO₂ to HfO₂, which should shift nothing, yet its vacuum step lies 0.26 ± 0.05 V from that of the stack with no layer, for an unknown cause. So the zero of these shifts is unsure by about that much, and those from the blank were mostly more negative than the measured ones.", "threshold_shift_of_all_cells_V": {"mean": -0.288, "standard_error": 0.077, "cells": 128, "mean_from_the_stack_with_no_layer": -0.024}, "r2SCAN": {"vacuum_step_hafnia_less_silica_eV": -0.534, "slab_gap_eV": 4.088, "highest_filled_state_shares": {"O": 0.96, "Si": 0.0, "Hf": 0.04, "Y": 0.0, "Lu": 0.0}, "lowest_empty_state_shares": {"O": 0.6, "Si": 0.05, "Hf": 0.16, "Y": 0.15, "Lu": 0.03}, "threshold_shift_V": -1.29, "largest_force_left_eV_per_angstrom": 0.206, "dopants": {"Lu": {"effective_coordination_number": 4.41, "oxygen_bond_angstrom": 2.16, "share_of_its_oxygens_on_Si": 0.25, "share_of_its_oxygens_on_Hf": 0.5}, "Y": {"effective_coordination_number": 4.93, "oxygen_bond_angstrom": 2.253, "share_of_its_oxygens_on_Si": 0.33, "share_of_its_oxygens_on_Hf": 0.62}}, "Si_O_Si_bridges": 43, "oxygens_on_one_Si": 10, "O_O_bonds": 0}, "structure_from_the_learned_potentials": {"cell_angstrom": [10.5, 10.5, 29.0], "elements": "O Si O O O O O O Si Si O O O Si O O O Si O O Si O O O Si Si O Si Si Si Si O O O O O O Si Si O Si O Si O O O O O Si Si O O O Si O O O Si O O Si O Si O O Si Si O O O O O Hf O O O Hf O O O O O O O O O Hf O Hf O O O O O O O Hf O O O O O Hf O Hf O O O Hf O Hf Hf Hf O O O Hf O Hf Hf O O O Hf Hf O Hf O Hf O O Hf O O O Hf O Hf Hf Hf O Hf O O O Y Lu Y O Y Y Lu O Y O O O O O O O Y O O", "tags": "11000011000111110101000110110001100010001001010111000100100101010110100021211122221122221212212211122111121222221212111121122122212211111212211111111111111111111111", "positions_angstrom": [[9.612, 5.558, 12.326], [0.877, 0.964, 9.242], [7.84, 9.416, 5.626], [8.157, 5.403, 7.415], [1.144, 0.239, 5.873], [3.814, 4.537, 5.613], [7.927, 9.518, 9.922], [6.464, 0.992, 9.78], [5.002, 1.686, 6.148], [2.759, 5.348, 6.576], [5.724, 2.92, 5.402], [5.78, 9.397, 13.205], [5.507, 9.058, 10.369], [5.093, 8.722, 11.892], [7.14, 4.985, 11.734], [4.716, 4.477, 12.22], [7.448, 3.324, 8.924], [8.541, 5.621, 11.129], [1.737, 1.59, 7.995], [3.588, 9.381, 11.961], [8.158, 5.497, 5.788], [0.932, 2.723, 5.675], [3.029, 6.828, 5.994], [9.213, 4.873, 9.863], [8.672, 8.494, 10.93], [9.995, 9.21, 8.678], [10.096, 8.491, 10.131], [1.422, 2.19, 11.841], [6.322, 9.556, 6.192], [4.019, 7.942, 6.61], [8.679, 4.283, 8.465], [5.332, 5.753, 9.942], [7.997, 7.047, 10.637], [1.177, 5.092, 6.475], [6.14, 9.698, 7.81], [0.122, 8.522, 5.63], [1.94, 0.737, 12.485], [4.744, 5.787, 8.472], [5.435, 4.437, 5.857], [9.903, 0.354, 8.728], [5.619, 5.617, 11.521], [5.652, 0.36, 5.532], [0.051, 3.935, 6.252], [4.86, 1.716, 12.363], [9.838, 3.474, 7.647], [4.991, 3.071, 10.036], [8.956, 8.503, 7.666], [1.789, 10.348, 10.086], [2.037, 9.807, 11.607], [6.108, 2.388, 9.067], [4.578, 7.365, 8.046], [5.369, 8.294, 5.778], [9.338, 4.465, 5.299], [6.719, 5.684, 15.878], [8.583, 6.984, 5.388], [2.973, 9.179, 6.519], [0.591, 2.034, 10.451], [1.333, 9.26, 6.476], [5.412, 1.902, 7.693], [2.746, 3.085, 11.584], [9.041, 8.372, 6.044], [5.25, 7.089, 12.151], [1.845, 1.586, 6.375], [8.688, 8.717, 12.502], [5.596, 4.886, 7.419], [4.393, 2.992, 11.558], [6.465, 9.933, 9.395], [3.397, 1.702, 5.965], [1.152, 8.671, 12.242], [3.217, 5.222, 8.158], [0.969, 8.95, 8.033], [6.674, 5.241, 5.158], [6.454, 7.859, 23.416], [0.993, 1.874, 18.881], [10.41, 6.12, 23.789], [3.91, 9.834, 19.956], [7.847, 9.191, 18.182], [6.821, 4.411, 19.192], [2.352, 9.616, 23.836], [5.157, 9.608, 23.785], [2.67, 4.361, 22.012], [10.451, 4.372, 21.826], [6.019, 8.413, 18.533], [3.765, 4.182, 18.192], [2.353, 6.111, 23.83], [7.926, 0.862, 22.025], [6.452, 0.859, 23.412], [7.598, 9.613, 23.842], [8.776, 4.326, 19.19], [10.457, 0.863, 21.829], [9.594, 7.959, 17.837], [10.402, 2.624, 23.78], [2.676, 0.861, 22.021], [0.016, 4.69, 14.998], [5.207, 7.853, 21.827], [7.929, 7.866, 22.031], [2.333, 0.343, 18.431], [2.134, 3.804, 16.407], [7.712, 6.156, 17.116], [5.2, 4.358, 21.819], [2.346, 2.615, 23.831], [2.793, 9.018, 17.709], [5.212, 0.85, 19.646], [8.912, 9.462, 20.072], [4.339, 2.973, 16.527], [10.459, 7.877, 21.836], [9.045, 1.989, 15.211], [7.923, 4.367, 22.019], [3.791, 6.11, 22.302], [7.594, 2.613, 23.831], [9.041, 6.116, 22.315], [1.203, 4.365, 23.409], [2.12, 5.505, 17.751], [5.206, 0.855, 21.824], [0.925, 9.761, 19.531], [5.156, 6.104, 23.781], [4.136, 7.917, 18.867], [1.457, 0.595, 16.64], [0.002, 7.784, 19.685], [9.656, 6.109, 16.325], [5.151, 2.611, 23.778], [6.875, 0.583, 18.628], [1.657, 6.824, 19.213], [1.208, 7.866, 23.419], [1.203, 0.865, 23.414], [4.158, 6.249, 20.099], [3.792, 9.612, 22.308], [7.598, 6.109, 23.84], [9.036, 2.616, 22.306], [6.063, 7.035, 15.155], [10.408, 9.624, 23.8], [3.787, 2.612, 22.301], [4.409, 2.586, 20.248], [3.493, 2.407, 14.78], [8.6, 3.069, 17.562], [7.747, 1.425, 16.672], [4.079, 1.352, 17.994], [6.448, 4.36, 23.407], [9.988, 0.786, 19.669], [9.045, 9.616, 22.32], [2.677, 7.864, 22.024], [4.995, 4.465, 19.729], [10.467, 4.876, 17.871], [9.247, 6.166, 20.12], [2.477, 6.02, 13.87], [4.054, 0.452, 13.895], [3.831, 7.118, 15.154], [9.069, 3.693, 13.819], [9.735, 7.703, 14.984], [7.585, 8.547, 14.403], [0.514, 6.982, 13.302], [2.052, 4.016, 14.281], [7.589, 9.773, 16.221], [1.197, 8.972, 16.168], [5.501, 4.621, 16.04], [0.584, 2.948, 12.983], [5.926, 1.833, 16.02], [7.966, 5.219, 14.903], [3.789, 6.683, 17.268], [9.289, 0.437, 17.818], [9.093, 2.604, 20.192], [0.24, 2.551, 16.855], [1.28, 6.708, 16.349], [2.969, 9.003, 14.852]]}, "structure_after_r2SCAN": {"cell_angstrom": [10.5, 10.5, 29.0], "elements": "O Si O O O O O O Si Si O O O Si O O O Si O O Si O O O Si Si O Si Si Si Si O O O O O O Si Si O Si O Si O O O O O Si Si O O O Si O O O Si O O Si O Si O O Si Si O O O O O Hf O O O Hf O O O O O O O O O Hf O Hf O O O O O O O Hf O O O O O Hf O Hf O O O Hf O Hf Hf Hf O O O Hf O Hf Hf O O O Hf Hf O Hf O Hf O O Hf O O O Hf O Hf Hf Hf O Hf O O O Y Lu Y O Y Y Lu O Y O O O O O O O Y O O", "tags": "11000011000111110101000110110001100010001001010111000100100101010110100021211122221122221212212211122111121222221212111121122122212211111212211111111111111111111111", "positions_angstrom": [[9.621, 5.912, 12.133], [0.844, 1.015, 9.246], [7.84, 9.416, 5.626], [8.157, 5.403, 7.415], [1.144, 0.239, 5.873], [3.814, 4.537, 5.613], [7.928, 9.65, 9.799], [6.376, 1.061, 9.811], [5.002, 1.686, 6.148], [2.759, 5.348, 6.576], [5.724, 2.92, 5.402], [5.555, 9.593, 13.138], [5.485, 9.156, 10.353], [4.943, 8.848, 11.836], [7.188, 5.159, 11.722], [4.751, 4.622, 12.203], [7.448, 3.324, 8.924], [8.521, 5.825, 10.985], [1.737, 1.59, 7.995], [3.374, 9.225, 11.776], [8.158, 5.497, 5.788], [0.932, 2.723, 5.675], [3.029, 6.828, 5.994], [9.2, 4.945, 9.823], [8.57, 8.598, 10.825], [9.995, 9.21, 8.678], [10.056, 8.508, 10.148], [1.403, 2.43, 11.753], [6.322, 9.556, 6.192], [4.019, 7.942, 6.61], [8.679, 4.283, 8.465], [5.358, 5.821, 9.928], [7.883, 7.176, 10.424], [1.177, 5.092, 6.475], [6.14, 9.698, 7.81], [0.122, 8.522, 5.63], [2.044, 1.04, 12.392], [4.744, 5.787, 8.472], [5.435, 4.437, 5.857], [9.903, 0.354, 8.728], [5.64, 5.768, 11.511], [5.652, 0.36, 5.532], [0.051, 3.935, 6.252], [4.849, 1.913, 12.294], [9.838, 3.474, 7.647], [4.954, 3.208, 9.968], [8.956, 8.503, 7.666], [1.674, 10.401, 10.126], [1.961, 10.028, 11.696], [6.071, 2.445, 9.065], [4.578, 7.365, 8.046], [5.369, 8.294, 5.778], [9.338, 4.465, 5.299], [6.621, 6.034, 15.77], [8.583, 6.984, 5.388], [2.973, 9.179, 6.519], [0.588, 2.177, 10.365], [1.333, 9.26, 6.476], [5.412, 1.902, 7.693], [2.712, 3.37, 11.485], [9.041, 8.372, 6.044], [5.256, 7.228, 12.138], [1.845, 1.586, 6.375], [8.465, 8.871, 12.364], [5.596, 4.886, 7.419], [4.354, 3.178, 11.5], [6.428, 10.019, 9.375], [3.397, 1.702, 5.965], [0.903, 9.217, 12.563], [3.217, 5.222, 8.158], [0.969, 8.95, 8.033], [6.674, 5.241, 5.158], [6.131, 8.521, 23.11], [0.726, 2.461, 18.582], [10.088, 6.783, 23.484], [3.629, 10.466, 19.653], [7.595, 9.833, 17.943], [6.48, 4.831, 18.933], [2.03, 10.279, 23.531], [4.834, 10.27, 23.48], [2.348, 5.024, 21.707], [10.129, 5.035, 21.52], [5.77, 9.003, 18.233], [3.485, 4.796, 17.905], [2.03, 6.773, 23.525], [7.604, 1.525, 21.719], [6.13, 1.522, 23.107], [7.276, 10.275, 23.536], [8.435, 4.981, 18.813], [10.135, 1.526, 21.523], [9.243, 8.557, 17.593], [10.08, 3.286, 23.474], [2.354, 1.524, 21.716], [-0.127, 5.183, 14.689], [4.885, 8.516, 21.522], [7.607, 8.529, 21.726], [2.019, 0.894, 18.185], [1.952, 4.318, 16.115], [7.622, 6.365, 17.052], [4.877, 5.021, 21.514], [2.024, 3.278, 23.526], [2.497, 9.587, 17.457], [4.908, 1.5, 19.374], [8.597, 10.136, 19.797], [4.033, 3.504, 16.316], [10.137, 8.54, 21.531], [8.781, 2.469, 14.923], [7.601, 5.03, 21.714], [3.468, 6.773, 21.997], [7.271, 3.275, 23.525], [8.719, 6.779, 22.01], [0.88, 5.027, 23.103], [1.884, 6.09, 17.447], [4.883, 1.517, 21.519], [0.62, 10.376, 19.287], [4.833, 6.766, 23.476], [3.889, 8.53, 18.568], [1.179, 1.128, 16.355], [-0.286, 8.399, 19.385], [9.488, 6.547, 16.068], [4.829, 3.274, 23.472], [6.55, 1.235, 18.33], [1.337, 7.412, 18.863], [0.886, 8.529, 23.114], [0.881, 1.528, 23.108], [3.858, 6.88, 19.777], [3.47, 10.274, 22.002], [7.276, 6.772, 23.534], [8.714, 3.279, 22.0], [6.027, 7.447, 15.152], [10.086, 10.287, 23.494], [3.464, 3.275, 21.996], [4.033, 3.218, 19.943], [3.303, 2.902, 14.533], [8.345, 3.643, 17.219], [7.459, 1.993, 16.39], [3.768, 1.946, 17.709], [6.126, 5.023, 23.102], [9.694, 1.453, 19.402], [8.723, 10.279, 22.014], [2.355, 8.526, 21.718], [4.682, 5.072, 19.46], [10.305, 5.38, 17.584], [8.938, 6.79, 19.803], [2.436, 6.476, 13.665], [4.248, 0.958, 14.105], [3.835, 7.631, 14.851], [8.903, 4.105, 13.549], [9.465, 8.137, 14.793], [7.433, 8.978, 14.281], [0.381, 7.304, 13.271], [1.934, 4.462, 13.988], [7.325, 10.362, 15.957], [1.132, 9.544, 15.759], [5.39, 5.001, 15.885], [0.492, 3.224, 12.817], [5.568, 2.178, 15.676], [7.834, 5.626, 14.737], [3.568, 7.286, 16.95], [8.984, 1.067, 17.549], [8.803, 3.267, 19.867], [-0.018, 3.081, 16.568], [1.027, 7.253, 16.0], [3.054, 9.57, 14.727]]}, "run_times": ["melt and quench of 2 cells with the learned potential PET-MAD, 64 runs (164 atoms): 2,551 to 5,134 s each on 4 vCPUs (AMD EPYC, Intel Xeon).", "r²SCAN relaxation, 128 runs (164 atoms): 140 to 786 s each on 16 vCPUs (AMD EPYC, Intel Xeon).", "HSE06 single point, 4 runs (164 atoms): 558 to 772 s each on 16 vCPUs (AMD EPYC)."]}